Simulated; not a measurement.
{"formula": "PtSb2", "space_group": "Pa-3", "property": "plasma frequency and Fermi velocity", "method": {"name": "r²SCAN", "program": "The DFT code and BoltzTraP2 26.3.1", "known_error": "In our tests on 28 metals, its plasma frequencies missed the measured ones by 13% in the median and were mostly too high, most of all in the magnets Fe and FeSn, at 1.7 and 2.6 times the measured."}, "notes": ["BoltzTraP2 interpolated the bands from 791 irreducible k-points. The sums over the Fermi surface are at 300 K, without spin–orbit coupling. The plasma frequency is Drude's, unscreened. All electrons are taken to have one mean free path λ, which isn't calculated. Correlations that make electrons heavier are left out."], "caution": "Some of these results are doubtful; see the notes after them.", "structure": {"cell": {"a": 6.504}, "sites": [["Pt", "4a", 0, 0, 0], ["Sb", "8c", 0.3755, 0.3755, 0.3755]], "relaxed_in": "r²SCAN", "starting_structure": "a measured one from the Crystallography Open Database"}, "values": {"plasma_frequency_eV": 0.52, "rms_fermi_velocity_1e5_m_per_s": 2.73, "resistivity_times_mean_free_path_1e-16_ohm_m2": 570}, "measured": ["The measured band gap is 0.11 eV, at about 10 K, taken here to be of the form with space group Pa-3 (quoted by Saeed et al., arXiv:1402.4256, 2014).", "A measured gap includes the effects of vibrations and of spin–orbit coupling, which usually narrow it, and an optical one is lower again by the exciton's binding. Where the gap is indirect, a value that isn't said to be direct or indirect may be the lowest direct gap."], "ground_state": {"method": "r²SCAN", "program": "dft", "energy_above_hull_meV_per_atom": 0, "magnetic_order": "none"}, "notes_on_the_results": {"notes": ["A gap has been measured in this crystal, though the bands that are used here have none. So it may really be no metal, and the results hold only for the calculated state.", "In this method it has few carriers, whose number rests on a slight overlap of the bands, so these figures are only rough.", "The remaining notes are on the crystal's structure and ground state.", "The ground state's bands, in r²SCAN, touch or overlap only slightly, and that functional can close a real gap."]}, "run_times": {"this_property": ["r²SCAN single point with band energies (12 atoms, 250 k-points, bands at 22 k-points): 14 s on 4 vCPUs (AMD EPYC).", "r²SCAN single point with band energies, 8 runs (12 atoms, 250 k-points): from 7 s (bands at 48 k-points) to 37 s (bands at 791 k-points) on 16 vCPUs (AMD EPYC), summing to 2.3 min.", "BoltzTraP2, band interpolation and Boltzmann transport, 5 runs (12 atoms): from 2 s (6 bands, 121 irreducible k-points) to 9 s (6 bands, 791 irreducible k-points) on 4 vCPUs (AMD EPYC), summing to 24 s.", "Together these used 40 vCPU-minutes."]}}